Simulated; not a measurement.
{"formula": "AgAuTe2", "space_group": "P4/mmm", "property": "plasma frequency and Fermi velocity", "method": {"name": "r²SCAN", "program": "The DFT code and BoltzTraP2 26.3.1", "known_error": "In our tests on 28 metals, its plasma frequencies missed the measured ones by 13% in the median and were mostly too high, most of all in the magnets Fe and FeSn, at 1.7 and 2.6 times the measured."}, "notes": ["BoltzTraP2 interpolated the bands from 205 irreducible k-points. The sums over the Fermi surface are at 300 K, without spin–orbit coupling. The plasma frequency is Drude's, unscreened. All electrons are taken to have one mean free path λ, which isn't calculated. Correlations that make electrons heavier are left out."], "values": {"plasma_frequency_eV": 7.53, "rms_fermi_velocity_1e5_m_per_s": 10.4, "resistivity_times_mean_free_path_1e-16_ohm_m2": 9.15, "lowest_plasma_frequency_eV": 7.44, "highest_plasma_frequency_eV": 7.58, "resistivity_times_mean_free_path_along_best_axis_1e-16_ohm_m2": 9.05, "resistivity_times_mean_free_path_along_worst_axis_1e-16_ohm_m2": 9.35}, "structure": {"cell": {"a": 4.097, "c": 5.793}, "sites": [["Ag", "1a", 0, 0, 0], ["Au", "1d", 0.5, 0.5, 0.5], ["Te", "1b", 0, 0, 0.5], ["Te", "1c", 0.5, 0.5, 0]], "relaxed_in": "r²SCAN", "starting_structure": "a calculated one from the Alexandria database"}, "ground_state": {"method": "r²SCAN", "program": "dft", "energy_above_hull_meV_per_atom": 79, "magnetic_order": "none"}, "notes_on_the_results": {"notes": ["The plasma frequency is 7.58 eV in the ab plane and 7.44 along c, with a root mean square of 7.53. On their own k-mesh, these sums have 0.49 states per eV and atom at the Fermi level.", "The resistivity times λ is 9.05 × 10⁻¹⁶ Ω m² in the ab plane and 9.35 along c, with a harmonic mean of 9.15."]}, "run_times": {"this_property": ["r²SCAN single point with band energies, 3 runs (4 atoms, 490 k-points): from 15 s (bands at 84 k-points) to 17 s (bands at 205 k-points) on 4 vCPUs (Intel Xeon), summing to 47 s.", "BoltzTraP2, band interpolation and Boltzmann transport, 2 runs (4 atoms, 5 bands): 10 s (84 irreducible k-points) and 12 s (205 irreducible k-points) on 4 vCPUs (AMD EPYC).", "Together these used 4.6 vCPU-minutes."]}}